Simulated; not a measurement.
{"series": "Fluorite oxides, in a cell of 32 formula units, as a (011) film at +3% strain", "what_changes": "the host", "about": "These values are gathered from the members' own records, and the series may have further members that aren't given here. A pair of members is compared in the methods that have both. The methods disagree on it if two put it in opposite orders, each by more than any stated margin, and it's otherwise too close to tell if one is within that margin. Signs are counted likewise. A percentage is null where the mean size is within the margin. Agreement between methods doesn't show that they're right.", "quantities": [{"quantity": "the monoclinic (P2₁/c) phase's energy over that of the polar phase in the film's named orientation, in meV per formula unit"}, {"quantity": "the tetragonal (P4₂/nmc) phase's energy over that of the polar phase in the film's named orientation, in meV per formula unit"}, {"quantity": "the best-oriented polar phase's energy over that of the polar phase in the film's named orientation, in meV per formula unit"}, {"quantity": "the polar phase's gap, in eV", "methods_and_checks": ["DFT, from structures that the learned potential PET-MAD proposed. Each semilocal functional has its own relaxations, and any other method is a single point on those of r²SCAN+rVV10. A film is a bulk cell, strained from its own composition's stress-free polar phase. The gap counts a defect's level. The nearest checks against measurements follow. The HSE06 gap, against a film of Hf0.5Zr0.5O2: 6% too high on 1 value (mark 10%). This met our marks."], "members": [{"member": "Hf0.5Zr0.5O2"}, {"member": "HfO2"}, {"member": "ZrO2"}], "agreement": {"margin": 0.03, "all methods": {"on_each_member's_sign": {"agree": 3, "disagree": 0}, "on_each_pair's_order": {"agree": 3, "disagree": 0}}}}, {"quantity": "the barrier to uniform reversal by the tetragonal structure, in meV per formula unit"}, {"quantity": "the barrier to uniform reversal across the cation planes, in meV per formula unit"}, {"quantity": "the barrier on the lowest free path found, in meV per formula unit"}, {"quantity": "the polarisation that reverses by the tetragonal structure, in μC/cm²", "methods_and_checks": ["DFT, from structures that the learned potential PET-MAD proposed. Each semilocal functional has its own relaxations, and any other method is a single point on those of r²SCAN+rVV10. A film is a bulk cell, strained from its own composition's stress-free polar phase. The nearest checks against measurements follow, for r²SCAN+rVV10. The polarisation by the tetragonal route, against spontaneous ones inferred from Y-doped HfO2 films: 12% off on 3 values (mark 20%). This met our marks. That polarisation, against √3 times the remanent one of (111) HfO2 films with Ce, Y or Zr: 2.1 times as large on 5 values (mark 20%); the changes are 46% off; 2 of 2 go the right way. This missed our marks. A remanent value counts only the part of a film that is polar and switches."], "members": [{"member": "Hf0.5Zr0.5O2"}, {"member": "HfO2"}, {"member": "ZrO2"}], "agreement": {"margin": 0.3, "all methods": {"on_each_member's_sign": {"agree": 3, "disagree": 0}, "on_each_pair's_order": {"agree": 0, "disagree": 0, "too_close_to_tell": 3}}}}, {"quantity": "the polarisation that reverses across the cation planes, in μC/cm²", "methods_and_checks": ["DFT, from structures that the learned potential PET-MAD proposed. Each semilocal functional has its own relaxations, and any other method is a single point on those of r²SCAN+rVV10. A film is a bulk cell, strained from its own composition's stress-free polar phase. The nearest checks against measurements follow, for r²SCAN+rVV10. The polarisation by the tetragonal route, against spontaneous ones inferred from Y-doped HfO2 films: 12% off on 3 values (mark 20%). This met our marks. That polarisation, against √3 times the remanent one of (111) HfO2 films with Ce, Y or Zr: 2.1 times as large on 5 values (mark 20%); the changes are 46% off; 2 of 2 go the right way. This missed our marks. A remanent value counts only the part of a film that is polar and switches."], "members": [{"member": "Hf0.5Zr0.5O2"}, {"member": "HfO2"}, {"member": "ZrO2"}], "agreement": {"margin": 0.3, "all methods": {"on_each_member's_sign": {"agree": 3, "disagree": 0}, "on_each_pair's_order": {"agree": 3, "disagree": 0}}}}]}